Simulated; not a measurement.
{"formula": "ZnSnO3", "space_group": "R-3c", "property": "band gap under pressure", "method": {"name": "r²SCAN, from cells of slightly less and more volume with the shape and atoms relaxed, at 0 K", "program": "dft", "known_error": "In our tests of r²SCAN on nine mostly stiff crystals without moments, the gap's dE/d ln V was on average 1.0 eV from the measured one and its dE/dP 7 meV per GPa, though a soft crystal's error per GPa can be many times that."}, "notes": ["The slopes leave out spin–orbit coupling, which can change them.", "The remaining notes are on the crystal's structure and ground state.", "The gap of an oxide of Zn, Cd, In or tetravalent Sn in r²SCAN is often half the real one."], "caution": "The crystal's structure or ground state is in some doubt; see the notes after the results.", "structure": {"cell": {"a": 5.306, "c": 14.04}, "sites": [["Zn", "6a", 0, 0, 0.25], ["Sn", "6b", 0, 0, 0], ["O", "18e", 0.3611, 0, 0.25]], "relaxed_in": "r²SCAN", "starting_structure": "a calculated one from the Open Quantum Materials Database"}, "values": {"gap_slope_with_pressure_meV_per_GPa": 49.1, "gap_slope_with_log_volume_eV": -9.11, "least_direct_gap_slope_with_log_volume_eV": -9.11, "hydrostatic_bulk_modulus_GPa": 185}, "ground_state": {"method": "r²SCAN", "program": "dft", "energy_above_hull_meV_per_atom": 50, "band_gap_eV": 2.02, "band_gap_with_spin_orbit_eV": 2.0, "magnetic_order": "none"}, "notes_on_the_results": {"notes": ["With 2% less and more volume (steps of 0.02 in ln V), and the shape and atoms relaxed, the pressure changes by +3.87 and −3.55 GPa, which is a bulk modulus of 185 GPa. Each 1% of volume changes a by 0.22% and c by 0.56%.", "The r²SCAN gap changes by +182 meV when squeezed and by −182 meV when stretched, so dE/d ln V is −9.11 eV and dE/dP is 49.1 meV per GPa.", "The gap stays direct, so the least direct gap has nearly the same slope.", "The remaining notes are on the crystal's structure and ground state.", "Another structure of this formula, one from the Materials Project in space group R3c, lies 18 meV per atom below the crystal."]}, "run_times": {"this_property": ["r²SCAN relaxation in a fixed cell, 5 runs (10 atoms, 7×7×7 k-mesh): from 6 s (1 step) to 8 s (3 steps) on 16 vCPUs, summing to 34 s.", "r²SCAN single point with band energies, 3 runs (10 atoms, 108 k-points, bands at 39 k-points): 6 to 7 s each on 4 vCPUs (AMD EPYC), summing to 20 s.", "Together these used 10 vCPU-minutes."]}}